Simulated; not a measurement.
{"formula": "Ni2Pt6Ge", "space_group": "C2/m", "property": "plasma frequency and Fermi velocity", "method": {"name": "r²SCAN", "program": "The DFT code and BoltzTraP2 26.3.1", "known_error": "In our tests on 28 metals, its plasma frequencies missed the measured ones by 13% in the median and were mostly too high, most of all in the magnets Fe and FeSn, at 1.7 and 2.6 times the measured."}, "notes": ["BoltzTraP2 interpolated the bands from 3682 irreducible k-points. The sums over the Fermi surface are at 300 K, without spin–orbit coupling. The plasma frequency is Drude's, unscreened. All electrons are taken to have one mean free path λ, which isn't calculated. Correlations that make electrons heavier are left out.", "These are the figures of the magnetic order that is given, and can change much with that order.", "The remaining notes are on the crystal's structure and ground state.", "r²SCAN can give a metal moments that are too large, or that the real one lacks, and can choose the wrong order."], "caution": "The crystal's structure or ground state is in some doubt; see the notes after the results.", "structure": {"cell": {"a": 8.559, "b": 3.88, "c": 8.037, "beta": 104.56}, "sites": [["Ni", "4i", 0.3148, 0, 0.7618], ["Pt", "4i", 0.0099, 0, 0.3153], ["Pt", "4i", 0.338, 0, 0.4465], ["Pt", "4i", 0.3442, 0, 0.0959], ["Ge", "2a", 0, 0, 0]], "relaxed_in": "r²SCAN", "starting_structure": "a calculated one from the Alexandria database"}, "values": {"plasma_frequency_eV": 3.78, "rms_fermi_velocity_1e5_m_per_s": 3.24, "resistivity_times_mean_free_path_1e-16_ohm_m2": 13.1, "lowest_plasma_frequency_eV": 3.46, "highest_plasma_frequency_eV": 4.19, "resistivity_times_mean_free_path_along_best_axis_1e-16_ohm_m2": 11.5, "resistivity_times_mean_free_path_along_worst_axis_1e-16_ohm_m2": 15.3, "spin_polarisation_of_current_percent": 22}, "ground_state": {"method": "r²SCAN", "program": "dft", "energy_above_hull_meV_per_atom": 53, "magnetic_order": "ferromagnetic", "kind_of_order_is_decided_in_this_method": false}, "notes_on_the_results": {"notes": ["The plasma frequency is 4.19 eV at 9° from [10−1], 3.67 along b and 3.46 at 5° from [101], with a root mean square of 3.78.", "The resistivity times λ is 11.5 × 10⁻¹⁶ Ω m² at 4° from [10−1], 13.1 along b and 15.3 along [101], with a harmonic mean of 13.1.", "The mean plasma frequency is 2.95 eV for the majority spin and 2.37 eV for the minority spin, which add in squares. In these sums the two spins have 0.27 and 0.48 states per eV and atom, with root-mean-square velocities of 4.22 and 2.53 × 10⁵ m/s. With one relaxation time, the current's spin polarisation is 22%, in favour of the majority spin.", "The remaining notes are on the crystal's structure and ground state.", "The magnetic order is undecided, since the lowest states are too close to rank with confidence."]}, "run_times": {"this_property": ["r²SCAN single point with band energies, 15 runs (9 atoms, 784 k-points, spin-polarised): from 36 s (bands at 164 k-points) to 98 s (bands at 526 k-points) on 16 vCPUs, summing to 12 min.", "BoltzTraP2, band interpolation and Boltzmann transport, 3 runs (9 atoms, 15 bands): from 11 s (164 irreducible k-points) to 20 s (1,214 irreducible k-points) on 4 vCPUs (AMD EPYC), summing to 43 s.", "BoltzTraP2, band interpolation and Boltzmann transport (9 atoms, 15 bands, 3,682 irreducible k-points): 38 s on 32 vCPUs (AMD EPYC).", "Together these used 3.6 vCPU-hours."]}}